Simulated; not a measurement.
{"formula": "Sr2GaSbTe5", "space_group": "Cmc2_1", "property": "Mössbauer parameters", "of": {"nucleus": "121Sb"}, "method": {"name": "r²SCAN+rVV10", "program": "dft", "known_error": "In our tests its isomer shifts missed 16 measured ones by 0.5 mm/s on average, and its quadrupole couplings missed 83 measured ones of various elements, three of them Sb's, by 10% in the median."}, "notes": ["The parameters are for atoms at rest. Velocities are for the γ ray of 37.13 keV. The coupling is eQVzz, for the ground level's tabulated quadrupole moment Q of −543 mb (Stone, IAEA, INDC(NDS)-0833, 2021).", "The isomer shift is against InSb, from the density at the nucleus by a straight line that is fitted to the measured shifts of 16 sites. In our tests that line put InSb itself at +0.47 mm/s, and not at zero. How well it ranks similar crystals hasn't been tested.", "Spin–orbit coupling is left out, which can move the gradients at and beside Sb and Te. In our tests it moved some heavy elements' by next to nothing, and Bi's in Bi₂Se₃ by over half.", "The remaining notes are on the crystal's structure and ground state.", "Without spin–orbit coupling, a narrow gap in r²SCAN+rVV10 of a compound of Sb, Te, Hg or Tl can be too wide as well as too narrow."], "values": {"sites": {"Sb": {"isomer_shift_mm_per_s": -6.56, "quadrupole_coupling_mm_per_s": 2.81, "Vzz_1e21_V_per_m2": -6.4, "asymmetry": 0.17, "Vzz_axis": "towards a neighbouring Te"}}}, "structure": {"cell": {"a": 4.377, "b": 19.837, "c": 13.618}, "sites": [["Sr", "4a", 0, 0.1121, 0], ["Sr", "4a", 0, 0.1256, 0.3669], ["Ga", "4a", 0, 0.4371, 0.2471], ["Sb", "4a", 0, 0.211, 0.6586], ["Te", "4a", 0, 0.0448, 0.6359], ["Te", "4a", 0, 0.2824, 0.0071], ["Te", "4a", 0, 0.3122, 0.3202], ["Te", "4a", 0, 0.3556, 0.6813], ["Te", "4a", 0, 0.4971, 0.911]], "relaxed_in": "r²SCAN+rVV10", "starting_structure": "a calculated one from the Alexandria database"}, "ground_state": {"method": "r²SCAN+rVV10", "program": "dft", "energy_above_hull_meV_per_atom": 15, "magnetic_order": "none"}, "notes_on_the_results": {"notes": ["By Löwdin's projections, Sb's valence shell holds 1.93 s and 2.63 p electrons, of which the p orbital along the axis of Vzz holds 0.89 electrons, and the two across it 0.87 each on average. These counts move charge from anions to cations, so they compare only between sites with like neighbours, and to about 0.03 electron. In our tests an imbalance of under 0.2 electron followed the gradient poorly. In a few test crystals an s electron was worth about −19 mm/s of shift, and a p electron +1."]}, "run_times": {"this_property": ["r²SCAN+rVV10 single point with electric field gradients (18 atoms, 80 k-points): 35 s on 16 vCPUs (AMD EPYC).", "r²SCAN+rVV10 single point (18 atoms, 80 k-points): 43 s on 16 vCPUs (AMD EPYC).", "Together these used 21 vCPU-minutes."]}}